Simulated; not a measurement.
{"series": "Defects on Al's site in AlAs, at a charge of −1, as scatterers of heat", "what_changes": "the guest", "about": "These values are gathered from the members' own records, and the series may have further members that aren't given here. A pair of members is compared in the methods that have both. The methods disagree on it if two put it in opposite orders, each by more than any stated margin, and it's otherwise too close to tell if one is within that margin. Signs are counted likewise. A percentage is null where the mean size is within the margin. Agreement between methods doesn't show that they're right.", "quantities": [{"quantity": "the thermal resistivity that 1e20 defects per cm³ add at 300 K, in m K/kW", "methods_and_checks": ["Each value is from VASP's force constants in that method, our T-matrix for one defect, and phono3py's Boltzmann equation, with our own sum over the three lowest branches. HSE06 and PBEsol take part of their force constants from r²SCAN, so the three aren't independent. Scattering by free carriers is left out, and for dopants that give them the measured added resistivity is typically four times r²SCAN's. For other impurities r²SCAN's is typically off by a factor of 1.6, either way. Both missed our pass mark of 1.5. Defects nearly always lower the conductivity, so the tally of signs says little here."], "members": [{"member": "Be", "r²SCAN": 3.05, "HSE06": 3.19, "PBEsol": 3.3}, {"member": "C", "note": "It's rough in HSE06, for a reason that its own record gives.", "r²SCAN": 14.7, "HSE06": 14.6, "PBEsol": 12.0}, {"member": "Mg", "r²SCAN": 8.2, "HSE06": 8.32, "PBEsol": 8.52}, {"member": "Cr", "r²SCAN": 34.7, "PBEsol": 35.7}, {"member": "Fe", "r²SCAN": 11.1, "HSE06": 11.4}, {"member": "Co", "r²SCAN": 6.51, "HSE06": 7.28, "PBEsol": 5.34}, {"member": "Zn", "r²SCAN": 10.5, "HSE06": 10.4, "PBEsol": 9.38}], "agreement": {"all methods": {"on_each_member's_sign": {"agree": 7, "disagree": 0}, "on_each_pair's_order": {"agree": 20, "disagree": 0}}, "HSE06 against r²SCAN": {"on_each_member's_sign": {"agree": 6, "disagree": 0}, "on_each_pair's_order": {"agree": 15, "disagree": 0}, "mean_difference": 0.188, "mean_absolute_difference_as_percent_of_the_mean_size": 2.8, "mean_absolute_difference_in_changes_between_members_as_percent_of_their_mean_size": 7.5}, "PBEsol against r²SCAN": {"on_each_member's_sign": {"agree": 6, "disagree": 0}, "on_each_pair's_order": {"agree": 15, "disagree": 0}, "mean_difference": -0.57, "mean_absolute_difference_as_percent_of_the_mean_size": 8.4, "mean_absolute_difference_in_changes_between_members_as_percent_of_their_mean_size": 13.1}}}, {"quantity": "the fall in the conductivity, as a mean over directions, at 300 K with 1e20 defects per cm³, in per cent", "methods_and_checks": ["Each value is from VASP's force constants in that method, our T-matrix for one defect, and phono3py's Boltzmann equation, with our own sum over the three lowest branches. HSE06 and PBEsol take part of their force constants from r²SCAN, so the three aren't independent. Scattering by free carriers is left out, and for dopants that give them the measured added resistivity is typically four times r²SCAN's. For other impurities r²SCAN's is typically off by a factor of 1.6, either way. Both missed our pass mark of 1.5. Defects nearly always lower the conductivity, so the tally of signs says little here."], "members": [{"member": "Be", "r²SCAN": 23.3, "HSE06": 24.1, "PBEsol": 18.9}, {"member": "C", "note": "It's rough in HSE06, for a reason that its own record gives.", "r²SCAN": 59.5, "HSE06": 59.3, "PBEsol": 46.0}, {"member": "Mg", "r²SCAN": 45.0, "HSE06": 45.3, "PBEsol": 37.6}, {"member": "Cr", "r²SCAN": 77.6, "PBEsol": 71.6}, {"member": "Fe", "r²SCAN": 52.6, "HSE06": 53.1}, {"member": "Co", "r²SCAN": 39.4, "HSE06": 42.0, "PBEsol": 27.4}, {"member": "Zn", "r²SCAN": 51.1, "HSE06": 50.9, "PBEsol": 39.8}], "agreement": {"margin": 1.0, "all methods": {"on_each_member's_sign": {"agree": 7, "disagree": 0}, "on_each_pair's_order": {"agree": 20, "disagree": 0}}, "HSE06 against r²SCAN": {"on_each_member's_sign": {"agree": 6, "disagree": 0}, "on_each_pair's_order": {"agree": 15, "disagree": 0}, "mean_difference": 0.633, "mean_absolute_difference_as_percent_of_the_mean_size": 1.7, "mean_absolute_difference_in_changes_between_members_as_percent_of_their_mean_size": 7.6}, "PBEsol against r²SCAN": {"on_each_member's_sign": {"agree": 6, "disagree": 0}, "on_each_pair's_order": {"agree": 15, "disagree": 0}, "mean_difference": -9.1, "mean_absolute_difference_as_percent_of_the_mean_size": 18.5, "mean_absolute_difference_in_changes_between_members_as_percent_of_their_mean_size": 19.9}}}, {"quantity": "the guest's mean stiffness against being moved alone, as a change in per cent from that of the atom that it replaces", "methods_and_checks": ["Each value is from VASP's force constants in that method, our T-matrix for one defect, and phono3py's Boltzmann equation, with our own sum over the three lowest branches. HSE06 and PBEsol take part of their force constants from r²SCAN, so the three aren't independent. Scattering by free carriers is left out, and for dopants that give them the measured added resistivity is typically four times r²SCAN's. For other impurities r²SCAN's is typically off by a factor of 1.6, either way. Both missed our pass mark of 1.5."], "members": [{"member": "Be", "r²SCAN": -36.0, "HSE06": -33.0, "PBEsol": -30.0}, {"member": "C", "note": "It's rough in HSE06, for a reason that its own record gives.", "r²SCAN": -20.0, "HSE06": -13.0, "PBEsol": -9.0}, {"member": "Mg", "r²SCAN": -28.0, "HSE06": -30.0, "PBEsol": -29.0}, {"member": "Cr", "r²SCAN": -18.0, "PBEsol": -10.0}, {"member": "Fe", "r²SCAN": -20.0, "HSE06": -21.0}, {"member": "Co", "r²SCAN": -11.0, "HSE06": -14.0, "PBEsol": 1.0}, {"member": "Zn", "r²SCAN": -34.0, "HSE06": -35.0, "PBEsol": -30.0}], "agreement": {"margin": 2.0, "all methods": {"on_each_member's_sign": {"agree": 6, "disagree": 0, "too_close_to_tell": 1}, "on_each_pair's_order": {"agree": 14, "disagree": 0, "too_close_to_tell": 6}}, "HSE06 against r²SCAN": {"on_each_member's_sign": {"agree": 6, "disagree": 0}, "on_each_pair's_order": {"agree": 12, "disagree": 0, "too_close_to_tell": 3}, "mean_difference": 0.5, "mean_absolute_difference_as_percent_of_the_mean_size": 11.4, "mean_absolute_difference_in_changes_between_members_as_percent_of_their_mean_size": 37.1}, "PBEsol against r²SCAN": {"on_each_member's_sign": {"agree": 5, "disagree": 0, "too_close_to_tell": 1}, "on_each_pair's_order": {"agree": 11, "disagree": 0, "too_close_to_tell": 4}, "mean_difference": 6.67, "mean_absolute_difference_as_percent_of_the_mean_size": 28.6, "mean_absolute_difference_in_changes_between_members_as_percent_of_their_mean_size": 48.6}}}]}